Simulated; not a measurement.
{"formula": "BaY2PtO5", "space_group": "P4/mbm", "property": "band gap", "method": {"name": "HSE06, without phonons or spin–orbit coupling, but for the values that name the coupling", "program": "dft", "known_error": "We have no test on such crystals, and in our tests on nine compounds of Pd, Pt or Ir without moments, none an oxide, fluoride or chloride, HSE06 missed the measured gap by 0.3 eV on average, either way."}, "notes": ["If this gap lies between the filled and the empty d levels of Pt, excitations within that shell can absorb light far below it.", "The change that spin–orbit coupling makes to the gap is from HSE06 made self-consistent with it."], "structure": {"cell": {"a": 6.542, "c": 5.887}, "sites": [["Ba", "2a", 0, 0, 0], ["Y", "4h", 0.1743, 0.6743, 0.5], ["Pt", "2d", 0, 0.5, 0], ["O", "2b", 0, 0, 0.5], ["O", "8k", 0.3606, 0.8606, 0.2616]], "relaxed_in": "r²SCAN", "starting_structure": "a calculated one from the Alexandria database"}, "values": {"band_gap_eV": 4.06, "gap_type": "indirect", "valence_top_at": "Z", "conduction_bottom_at": "M", "least_direct_gap_eV": 4.09, "least_direct_gap_at": "M", "band_gap_with_spin_orbit_eV": 3.83, "least_direct_gap_with_spin_orbit_eV": 3.92}, "ground_state": {"method": "r²SCAN", "program": "dft", "energy_above_hull_meV_per_atom": 8, "band_gap_eV": 3.11, "band_gap_with_spin_orbit_eV": 2.92, "magnetic_order": "none"}, "run_times": {"this_property": ["HSE06 single point with band energies, 2 runs (18 atoms): 18 s (3×3×3 k-mesh, bands at 2 k-points) and 24 s (36 k-points, bands at 9 k-points) on 16 vCPUs (AMD EPYC).", "HSE06+SOC single point with band energies (18 atoms, 3×3×3 k-mesh, bands at 2 k-points): 75 s on 32 vCPUs (AMD EPYC).", "Together these used 51 vCPU-minutes."]}}